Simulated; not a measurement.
{"formula": "Ra3As2S8", "space_group": "P-3m1", "property": "electric field gradients and quadrupole couplings", "method": {"name": "r²SCAN+rVV10", "program": "dft", "known_error": "In our tests on 74 crystals, 83 quadrupole couplings of various elements lay typically 10% from the measured ones, and within 25% four times in five, though small ones can be far off."}, "notes": ["The gradients are for atoms at rest. Vzz is the tensor's principal value of largest size. A coupling is the size of eQVzz/h, for the isotope's tabulated quadrupole moment Q (Stone, IAEA, INDC(NDS)-0833, 2021). A site's number counts its element's sites in the structure's order.", "We haven't compared a gradient at Ra1 and Ra2 with measurement, so the known error doesn't cover it.", "The values leave out spin–orbit coupling.", "The remaining notes are on the crystal's structure and ground state.", "Nearly all the compounds of Ra from which the hull is built are copies of like elements' compounds, so a missing competing phase is likelier than usual.", "The gap in r²SCAN+rVV10 is typically 20 to 30% too narrow, by our tests."], "values": {"sites": {"Ra1": {"Vzz_1e21_V_per_m2": -22.6, "asymmetry": 0.0}, "Ra2": {"Vzz_1e21_V_per_m2": 8.16, "asymmetry": 0.0}, "As": {"Vzz_1e21_V_per_m2": -0.64, "asymmetry": 0.0, "Vzz_axis": "along c (towards a neighbouring S)", "isotope": "75As", "quadrupole_coupling_size_MHz": 4.84, "highest_NQR_line_MHz": 2.42}, "S1": {"Vzz_1e21_V_per_m2": 21.4, "asymmetry": 0.0, "isotope": "33S", "quadrupole_coupling_size_MHz": 35.8, "highest_NQR_line_MHz": 17.9}, "S2": {"Vzz_1e21_V_per_m2": 20.2, "asymmetry": 0.04, "isotope": "33S", "quadrupole_coupling_size_MHz": 33.8, "highest_NQR_line_MHz": 16.9}}}, "structure": {"cell": {"a": 6.813, "c": 8.985}, "sites": [["Ra", "1a", 0, 0, 0], ["Ra", "2d", "1/3", "2/3", 0.3715], ["As", "2d", "1/3", "2/3", 0.785], ["S", "2d", "1/3", "2/3", 0.0228], ["S", "6i", 0.1647, 0.8353, 0.69]], "relaxed_in": "r²SCAN+rVV10", "starting_structure": "a guess, made by putting other elements into another crystal's structure, with its cell estimated from like compounds, by learned potentials and a fit to DFT's volumes"}, "ground_state": {"method": "r²SCAN+rVV10", "program": "dft", "energy_above_hull_meV_per_atom": 0, "magnetic_order": "none"}, "notes_on_the_results": {"notes": ["By Löwdin's projections, As's p orbital along the axis of Vzz holds 0.91 electrons, and the two across it 0.91 each on average. These counts move charge from anions to cations, so they compare only between sites with like neighbours, and to about 0.03 electron. In our tests an imbalance of under 0.2 electron followed the gradient poorly."]}, "run_times": {"this_property": ["r²SCAN+rVV10 single point with electric field gradients (13 atoms, 144 k-points): 51 s on 4 vCPUs (Intel Xeon).", "r²SCAN+rVV10 single point (13 atoms, 144 k-points): 47 s on 4 vCPUs (Intel Xeon).", "Together these used 6.5 vCPU-minutes."]}}